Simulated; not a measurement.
{"formula": "K3Tm2YSe6", "space_group": "C2/m", "property": "relaxed structure and formation energy", "method": {"name": "r²SCAN+rVV10", "program": "our DFT code"}, "notes": ["A learned potential took the relaxation's first steps, and DFT finished it. No distortion of lower symmetry was looked for, except any that an order of spins or orbitals brings, so the crystal may be unstable against one.", "The hull is built from a list of measured and predicted phases of these elements, in the same method. Most of those were relaxed by a learned potential and then loosely by DFT, which in a few left the potential's cell as it was.", "A label such as K1 counts that element's sites, in the structure's order.", "The formation energy is relative to bcc K, hcp Tm (taken without spin, though weak 5d moments would lower that metal by about 25 meV per atom in r²SCAN with 4f frozen), hcp Y (ferromagnetic in r²SCAN+rVV10, unlike the real metal; the moments lower that metal by about 40 meV per Y atom) and trigonal Se.", "Our list of phases has no other structure of this formula, so none was compared.", "Tm is calculated as trivalent, with its 4f electrons held in the core, so their moment and levels are left out. Its PAW file is pslibrary's, regenerated with an added f projector that was set by agreement with VASP.", "Holding 4f in the core leaves false steps in formation energy from one lanthanide to the next. The energy above the hull mostly cancels these steps. A frozen 4f shell overstates the lanthanides' contraction. In our r²SCAN tests against measured cells, insulators' volumes were typically 2% too large with Pr or Nd and 1 to 2% too small with Dy to Tm, against 0.5% too large with Y, La or Lu. Tm's empty 4f level may really lie below the conduction band, and narrow the gap.", "The gap in r²SCAN+rVV10 is usually too narrow, unless a real 4f level lies inside it."], "values": {"formation_energy_eV_per_atom": -2.051, "energy_above_hull_meV_per_atom": 1, "band_gap_eV": 2.29, "gap_is_direct": false, "least_direct_gap_eV": 2.82, "density_g_per_cm3": 5.04, "volume_Å3_per_atom": 27.93, "magnetic_order_without_4f_moments": "none", "dimensions_of_bonding": 3, "is_polar": false, "nearest_neighbours_Å": {"Tm–Se": 2.84, "Y–Se": 2.87, "K–Se": 3.24}, "neighbours": {"K1": "6 Se (2 at 3.24 and 4 at 3.27 Å) [KSe₆ octahedron, angles 78 to 102°]", "K2": "6 Se (2 at 3.25, 2 at 3.26 and 2 at 3.27 Å) [KSe₆ octahedron, angles 78 to 102°]", "Tm": "6 Se at 2.84 Å [TmSe₆ octahedron, angles 86 to 93°]", "Y": "6 Se at 2.87 Å [YSe₆ octahedron, angles 87 to 93°]", "Se1": "2 Tm at 2.84 Å, 1 Y at 2.87 Å and 3 K (1 at 3.24 and 2 at 3.26 Å)", "Se2": "2 Tm at 2.84 Å, 1 Y at 2.87 Å and 3 K (1 at 3.25 and 2 at 3.27 Å)"}, "lowest_mixture_of_other_formulas": [{"formula": "KTmSe2", "space_group": "R-3m", "share_of_atoms": 0.667, "formation_energy_eV_per_atom": -2.048, "structure_is_by_analogy": true}, {"formula": "KYSe2", "space_group": "R-3m", "share_of_atoms": 0.333, "formation_energy_eV_per_atom": -2.06, "structure_is_by_analogy": true}], "energy_above_that_mixture_meV_per_atom": 1}, "structure": {"cell": {"a": 7.16, "b": 12.403, "c": 7.916, "beta": 107.55}, "sites": [["K", "2a", 0, 0, 0], ["K", "4g", 0, 0.3342, 0], ["Tm", "4h", 0, 0.1668, 0.5], ["Y", "2d", 0, 0.5, 0.5], ["Se", "4i", 0.2314, 0, 0.7057], ["Se", "8j", 0.2372, 0.3314, 0.706]], "relaxed_in": "r²SCAN+rVV10", "before_relaxation": {"source": "a calculated one from the Alexandria database", "space_group": "C2/m", "cell": {"a": 7.241, "b": 12.542, "c": 8.046, "beta": 107.46}, "sites": [["K", "2a", 0, 0, 0], ["K", "4g", 0, 0.3339, 0], ["Tm", "4h", 0, 0.1667, 0.5], ["Y", "2d", 0, 0.5, 0.5], ["Se", "4i", 0.2311, 0, 0.7036], ["Se", "8j", 0.2363, 0.3316, 0.7037]]}}, "notes_on_the_results": {"notes": ["Through its 6 Se, Tm shares edges with 3 Tm and 3 Y. Through its 6 Se, Y shares edges with 6 Tm. That count leaves out K.", "No moments survive from a start with parallel spins.", "The band gap is indirect, from Γ to the zone-boundary point k = (0.5, 0.5, −0.5). The least direct gap lies at a point near k = (0, 0.85, 0). Here k is in the reciprocal axes of the conventional cell."], "on_the_method": {"known_error": "On compounds with a large volume per atom in our tests, it missed measured formation enthalpies by 0.06 eV per atom and volumes by 1.7% on average. Its competing phases and elements may have used any of our builds. Put on one zero, their energies agreed within 0.13 meV per atom in nine of ten, but about one magnetic run in fifty ended in another state."}}, "run_times": {"relaxation_and_ground_state": ["The learned potential PET-OMat, first guess at the structure, which DFT may not use (12 atoms): 8 s on 4 vCPUs (AMD EPYC).", "Our DFT code, r²SCAN+rVV10 single point (12 atoms, 30 k-points, spin-polarised): 22 s on 4 vCPUs (Intel Xeon).", "Our DFT code, r²SCAN+rVV10 single point (12 atoms, 120 k-points): 14 s on 16 vCPUs (Intel Xeon).", "Our DFT code, r²SCAN+rVV10 relaxation (12 atoms, 30 k-points, 5 steps): 8 s on 16 vCPUs (Intel Xeon).", "Our DFT code, r²SCAN+rVV10 single point with band energies, 3 runs (12 atoms, 30 k-points): from 14 s (bands at 68 k-points) to 17 s (bands at 47 k-points) on 16 vCPUs (Intel Xeon), summing to 47 s.", "Together these used 20 vCPU-minutes."]}}